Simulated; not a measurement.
{"formula": "CaZnSn", "space_group": "Pnma", "property": "relaxed structure and formation energy", "method": {"name": "r²SCAN", "program": "dft", "known_error": "On alloys and other crystals with few anions or none in our tests, it missed measured formation enthalpies by 0.05 eV per atom and volumes by 1.5% on average. Its competing phases and elements may have used any of our builds. Put on one zero, their energies agreed within 0.13 meV per atom in nine of ten, but about one magnetic run in fifty ended in another state."}, "notes": ["A learned potential took the relaxation's first steps, and DFT finished it. No distortion of lower symmetry was looked for, except any that an order of spins or orbitals brings, so the crystal may be unstable against one.", "The values with spin–orbit coupling rest on a further run, with no atom moved. All the others leave it out.", "The hull is built from a list of measured and predicted phases of these elements, in the same method. Most of those were relaxed by a learned potential and then loosely by DFT, which in a few left the potential's cell as it was.", "The states at the Fermi level are averaged over about 0.1 eV.", "The formation energy is relative to fcc Ca, hcp Zn and grey Sn.", "r²SCAN puts grey tin, the reference for Sn, about 0.1 eV per atom too far below white tin, the metal (against the real difference in Mehl et al., arXiv:2010.07168). So a metal's formation energy can be about 0.1 eV too high for each Sn atom, as our fit to measured intermetallics also finds, with a wide scatter. That changes its energy above the hull only where elemental Sn is a competing phase."], "values": {"formation_energy_eV_per_atom": -0.568, "energy_above_hull_meV_per_atom": 23, "cohesive_energy_eV_per_atom": 2.84, "band_gap_eV": 0.0, "states_at_fermi_level_per_eV_per_atom": 0.18, "unenhanced_sommerfeld_coefficient_mJ_per_K2_per_mol_of_atoms": 0.42, "density_g_per_cm3": 5.22, "volume_Å3_per_atom": 23.75, "magnetic_order": "none", "formation_energy_with_spin_orbit_eV_per_atom": -0.568, "band_gap_with_spin_orbit_eV": 0.0, "states_at_fermi_level_with_spin_orbit_per_eV_per_atom": 0.18, "dimensions_of_bonding": 3, "is_polar": false, "nearest_neighbours_Å": {"Zn–Sn": 2.73, "Ca–Zn": 3.14}, "neighbours": {"Ca": "6 Zn at 3.14 to 3.57 Å, 6 Sn at 3.26 to 3.45 Å and 2 Ca at 3.89 Å", "Zn": "4 Sn (2 at 2.73, 1 at 2.74 and 1 at 2.98 Å) and 6 Ca at 3.14 to 3.57 Å", "Sn": "4 Zn (2 at 2.73, 1 at 2.74 and 1 at 2.98 Å) and 6 Ca at 3.26 to 3.45 Å"}, "shortest_distances_of_other_pairs_Å": {"Zn–Zn": 3.79}, "lowest_mixture_of_other_formulas": [{"formula": "Ca3Zn2Sn3", "space_group": "Cmcm", "share_of_atoms": 0.791, "formation_energy_eV_per_atom": -0.589, "structure_is_from": "Alexandria"}, {"formula": "Ca4Zn51", "space_group": "R-3", "share_of_atoms": 0.126, "formation_energy_eV_per_atom": -0.196, "structure_is_from": "the Materials Project"}, {"formula": "Ca3Zn2Sn4", "space_group": "C2/m", "share_of_atoms": 0.083, "formation_energy_eV_per_atom": -0.54, "structure_is_from": "Alexandria"}], "energy_above_that_mixture_meV_per_atom": -32}, "measured": ["Measured on CaZnSn (P63mc): volume 23.86 Å³/atom (diffraction)."], "structure": {"cell": {"a": 7.678, "b": 4.647, "c": 7.988}, "sites": [["Ca", "4c", 0.0017, 0.25, 0.2101], ["Zn", "4c", 0.3256, 0.25, 0.9166], ["Sn", "4c", 0.2142, 0.25, 0.5908]], "relaxed_in": "r²SCAN", "before_relaxation": {"source": "a calculated one from the Open Quantum Materials Database", "space_group": "Pnma", "cell": {"a": 7.674, "b": 4.687, "c": 8.056}, "sites": [["Ca", "4c", 0.0029, 0.25, 0.2095], ["Zn", "4c", 0.3221, 0.25, 0.9166], ["Sn", "4c", 0.2127, 0.25, 0.591]]}}, "notes_on_the_results": {"notes": ["The crystal lies 23 meV per atom above another structure of this formula, a measured one (COD 1527393) in space group P6_3mc. That structure has a formation energy of −0.590 eV per atom and 23.6 Å³ per atom, and is listed with 6 atoms in its primitive cell. On its own mesh of k-points, that structure's gap is zero in r²SCAN.", "The relaxed crystal is itself among the listed phases, one built by analogy with a form of CaMgSn.", "No lower state came from starting with parallel spins.", "Its electrons could fill whole bands, but these overlap the next by at least 0.73 eV."]}, "run_times": {"relaxation_and_ground_state": ["The learned potential PET-MAD, first guess at the structure, which DFT may not use (12 atoms): 17 s on 4 vCPUs (AMD EPYC).", "r²SCAN single point, 4 runs (12 atoms): from 21 s (128 k-points, light settings) to 43 s (128 k-points, spin-polarised, light settings) on 4 vCPUs (Intel Xeon), summing to 2.1 min.", "r²SCAN single point (12 atoms, 320 k-points): 7 s on 16 vCPUs (Intel Xeon).", "r²SCAN relaxation, 2 runs (12 atoms): 8 s (144 k-points, 5 steps) and 20 s (320 k-points, 4 steps) on 16 vCPUs.", "r²SCAN single point with band energies (12 atoms, 160 k-points, bands at 141 k-points): 21 s on 16 vCPUs (Intel Xeon).", "r²SCAN single point with density of states (12 atoms, 72 k-points, 576-point k-mesh for the density of states): 8 s on 16 vCPUs (AMD EPYC).", "r²SCAN+SOC single point with density of states (12 atoms, 72 k-points, 576-point k-mesh for the density of states): 34 s on 16 vCPUs (AMD EPYC).", "Together these used 36 vCPU-minutes."]}}